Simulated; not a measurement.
{"formula": "Y2GeTaN5", "space_group": "Cmc2_1", "property": "large polarons", "method": {"name": "r²SCAN, by Fröhlich's model and Feynman's solution of it, from the band masses, the Born charges and the vibrations at Γ", "program": "dft", "known_error": "In our tests on six simple semiconductors and halides, the electrons' coupling lay within 20% of the value that follows from measurements in five (listed by Devreese, arXiv:cond-mat/0004497) and was half of it in CuCl (whose measured phonon we took from memory), and holes, edges of d or f bands and compounds of Pb, Bi or Po weren't tested."}, "notes": ["The values leave out spin–orbit coupling."], "caution": "Some of these results are doubtful; see the notes after them.", "structure": {"cell": {"a": 3.16, "b": 13.604, "c": 10.119}, "sites": [["Y", "4a", 0, 0.1177, 0], ["Y", "4a", 0, 0.1297, 0.4322], ["Ge", "4a", 0, 0.4918, 0.2387], ["Ta", "4a", 0, 0.2249, 0.7072], ["N", "4a", 0, 0.0587, 0.6672], ["N", "4a", 0, 0.2854, 0.0694], ["N", "4a", 0, 0.2959, 0.342], ["N", "4a", 0, 0.3705, 0.7017], ["N", "4a", 0, 0.4998, 0.4209]], "relaxed_in": "r²SCAN", "starting_structure": "a calculated one from the Alexandria database"}, "values": {"electron_frohlich_coupling": null, "electron_polaron_binding_meV": null, "electron_polaron_mass_m_e": null, "hole_frohlich_coupling": null, "hole_polaron_binding_meV": null, "hole_polaron_mass_m_e": null, "mean_longitudinal_polar_phonon_meV": null}, "ground_state": {"method": "r²SCAN", "program": "dft", "energy_above_hull_meV_per_atom": 0, "magnetic_order": "none"}, "notes_on_the_results": {"notes": ["A vibration at Γ is imaginary, at 91i cm⁻¹, so the crystal would distort. That vibration's kinetic energy is 61% Ta, 17% N and 17% Y. The model can't be solved with that vibration. ε∞, which doesn't depend on the vibrations, is 8.55.", "The remaining notes are on the crystal's structure and ground state.", "At its size, the gap in r²SCAN is typically 20 to 40% too narrow, by our tests, and can be under half the real one."]}, "run_times": {"this_property": ["r²SCAN DFPT Γ-point phonons, permittivity and Born charges with their ground state (18 atoms, 120 k-points, 675-point k-mesh for the density and further k-points of its own for the field's response): 3.2 min on 16 vCPUs (Intel Xeon).", "r²SCAN single point with band energies, 2 runs (18 atoms, 120 k-points, bands at 56 k-points): 16 to 17 s each on 16 vCPUs (Intel Xeon).", "Together these used 60 vCPU-minutes."]}}